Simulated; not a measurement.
{"formula": "Sr2IrPt3Sb4", "space_group": "P-4m2", "property": "Mössbauer parameters", "of": {"nucleus": "121Sb"}, "method": {"name": "r²SCAN", "program": "dft", "known_error": "In our tests its isomer shifts missed 16 measured ones by 0.5 mm/s on average, and its quadrupole couplings missed 83 measured ones of various elements, three of them Sb's, by 10% in the median."}, "notes": ["The parameters are for atoms at rest. Velocities are for the γ ray of 37.13 keV. The coupling is eQVzz, for the ground level's tabulated quadrupole moment Q of −543 mb (Stone, IAEA, INDC(NDS)-0833, 2021). A site's number counts its element's sites in the structure's order.", "The isomer shift is against InSb, from the density at the nucleus by a straight line that is fitted to the measured shifts of 16 sites. In our tests that line put InSb itself at +0.47 mm/s, and not at zero. How well it ranks similar crystals hasn't been tested.", "Spin–orbit coupling is left out, which can move the gradients at and beside Ir, Pt and Sb. In our tests it moved some heavy elements' by next to nothing, and Bi's in Bi₂Se₃ by over half."], "values": {"sites": {"Sb1": {"isomer_shift_mm_per_s": -0.27, "quadrupole_coupling_mm_per_s": 7.12, "Vzz_1e21_V_per_m2": -16.2, "asymmetry": 0, "Vzz_axis": "along c"}, "Sb2": {"isomer_shift_mm_per_s": -0.31, "quadrupole_coupling_mm_per_s": 7.15, "Vzz_1e21_V_per_m2": -16.3, "asymmetry": 0, "Vzz_axis": "along c"}, "Sb3": {"isomer_shift_mm_per_s": 1.96, "quadrupole_coupling_mm_per_s": -1.75, "Vzz_1e21_V_per_m2": 4.0, "asymmetry": 0.67, "Vzz_axis": "at right angles to c"}}, "mean_isomer_shift_mm_per_s": 0.83}, "structure": {"cell": {"a": 4.693, "c": 10.515}, "sites": [["Sr", "2g", 0, 0.5, 0.2437], ["Ir", "1a", 0, 0, 0], ["Pt", "1b", 0.5, 0.5, 0], ["Pt", "2g", 0, 0.5, 0.6259], ["Sb", "1c", 0.5, 0.5, 0.5], ["Sb", "1d", 0, 0, 0.5], ["Sb", "2g", 0, 0.5, 0.8775]], "relaxed_in": "r²SCAN", "starting_structure": "a calculated one from the Alexandria database"}, "ground_state": {"method": "r²SCAN", "program": "dft", "energy_above_hull_meV_per_atom": 66, "magnetic_order": "none"}, "notes_on_the_results": {"notes": ["By Löwdin's projections, Sb1's valence shell holds 1.62 s and 3.35 p electrons, of which the p orbital along the axis of Vzz holds 1.25 electrons, and the two across it 1.05 each on average; Sb2's valence shell holds 1.63 s and 3.35 p electrons, of which the p orbital along the axis of Vzz holds 1.25 electrons, and the two across it 1.05 each on average; Sb3's valence shell holds 1.51 s and 3.42 p electrons, of which the p orbital along the axis of Vzz holds 1.15 electrons, and the two across it 1.14 each on average. These counts move charge from anions to cations, so they compare only between sites with like neighbours, and to about 0.03 electron. In our tests such counts followed large changes of a gradient, but not always those of about 10%. In a few test crystals an s electron was worth about −19 mm/s of shift, and a p electron +1."]}, "run_times": {"this_property": ["r²SCAN single point with electric field gradients (10 atoms, 1,690 k-points): 37 s on 16 vCPUs (Intel Xeon).", "r²SCAN single point with electric field gradients (10 atoms, 784 k-points): 37 s on 4 vCPUs (AMD EPYC).", "r²SCAN single point (10 atoms, 384 k-points): 31 s on 4 vCPUs (AMD EPYC).", "Together these used 14 vCPU-minutes."]}}